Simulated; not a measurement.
{"formula": "MnVP2O7", "space_group": "C2", "property": "phonon spectrum", "method": {"name": "harmonic phonons by finite displacements in r²SCAN+U", "program": "The DFT code for the forces and phonopy 4.13 for the interpolation, with our own scripts for the force constants and sums", "known_error": "In our tests of r²SCAN on magnetic insulators, mostly with a U, the highest optical frequency at Γ, without any longitudinal shift, was typically 1% from the measured one and at worst 35% (17 crystals), and the entropy, which lacks the spins' part, up to 22% too low (4)."}, "notes": ["The force constants are from frozen waves at 6 distinct wavevectors, on a superlattice that is at least 9 Å across.", "The LO–TO splitting is from Born charges and ε∞ found by perturbation theory with PBEsol+U, on the crystal as relaxed in PBEsol+U, with a U of 3.9 eV on Mn and 2.4 eV on V, so the longitudinal modes and the highest frequency are less sure than the rest.", "The optical frequencies at Γ are without the shift of the longitudinal modes.", "On a superlattice under 10 Å across the displacements may be off by 5% or more, since it has few of the long waves on which they rest.", "The sums over the modes are given whether or not the crystal survives to each temperature, and leave out anharmonicity, thermal expansion and the spins' part.", "The forces are those of its calculated ferrimagnetic order at 0 K.", "An instability between the calculated wavevectors could be missed, as could a weak one to a uniform strain.", "The Debye temperature is that of a Debye spectrum with the same mean frequency, and can lie far from the usual one, which rests on the sound waves.", "The dispersion's lines are in the reciprocal axes of the conventional cell, and run from Γ up to the wave that doubles the primitive cell. A point with * is interpolated, which is least sure for the lowest branches, and can make a real mode imaginary. At ζ = 0 the longitudinal modes have their shift for that direction. On a superlattice under 10 Å across, a low mode with * can be off by half or more, as one was in our test of HfVGe.", "Wavevectors q are in the reciprocal axes of the conventional cell. After ≡ comes the shortest equivalent one.", "The remaining notes are on the crystal's structure and ground state.", "In our tests on oxides, the gap in r²SCAN with a U missed measured ones by 0.5 eV on average, and was about as often too wide as too narrow.", "r²SCAN+U can choose the wrong magnetic order, or give one to a crystal that really has none."], "caution": "The crystal's structure or ground state is in some doubt; see the notes after the results.", "structure": {"cell": {"a": 6.604, "b": 8.52, "c": 4.541, "beta": 102.13}, "sites": [["Mn", "2a", 0, 0, 0], ["V", "2a", 0, 0.6241, 0], ["P", "4c", 0.2158, 0.3021, 0.4094], ["O", "2b", 0, 0.2725, 0.5], ["O", "4c", 0.1293, 0.8094, 0.2908], ["O", "4c", 0.2122, 0.4533, 0.2332], ["O", "4c", 0.2392, 0.1567, 0.2213]], "relaxed_in": "r²SCAN+U (U = 1.7 eV on Mn and 1 eV on V)", "starting_structure": "a calculated one from the Open Quantum Materials Database"}, "values": {"has_imaginary_modes": false, "highest_frequency_cm-1": 1216, "optical_frequencies_at_gamma_cm-1": [101, 127, 132, 159, 171, 208, 209, 252, 282, 289, 349, 355, 375, 387, 407, 422, 501, 516, 522, 522, 567, 568, 714, 937, 1025, 1068, 1078, 1096, 1096, 1118], "highest_longitudinal_frequency_at_gamma_cm-1": 1206, "frequencies_at_zone_boundary_cm-1": {"q = (1, 0, 1/2) ≡ (0, 1, 1/2)": [59, 102, 110, 113, 138, 149, 161, 171, 194, 208, 240, 281, 291, 346, 354, 356, 375, 410, 422, 460, 519, 533, 548, 561, 582, 723, 947, 1025, 1080, 1091, 1112, 1114, 1143], "q = (1/2, 1/2, 1/2)": [61, 102, 105, 126, 134, 172, 180, 201, 213, 242, 257, 264, 267, 314, 331, 355, 386, 403, 444, 457, 514, 551, 556, 572, 591, 706, 942, 1027, 1079, 1087, 1112, 1122, 1159], "q = (1/2, 1/2, 0)": [78, 89, 104, 121, 137, 170, 187, 194, 201, 233, 249, 260, 263, 320, 344, 362, 400, 408, 453, 469, 515, 518, 566, 577, 610, 708, 956, 1029, 1071, 1087, 1103, 1125, 1173], "q = (1, 0, 0) ≡ (0, 1, 0)": [84, 105, 122, 125, 165, 178, 183, 189, 216, 243, 245, 261, 279, 294, 319, 389, 401, 420, 434, 476, 511, 513, 528, 556, 599, 729, 946, 1031, 1053, 1085, 1106, 1117, 1185], "q = (0, 0, 1/2)": [91, 110, 122, 145, 156, 165, 180, 223, 225, 231, 245, 270, 275, 280, 331, 376, 383, 413, 424, 473, 522, 522, 550, 569, 578, 717, 951, 1023, 1067, 1089, 1096, 1105, 1216]}, "dispersion_cm-1": {"(ζ, 0, 0)": {"ζ = 0": [0, 0, 0, 108, 127, 137, 171, 171, 209, 209, 255, 282, 301, 349, 356, 375, 387, 407, 428, 501, 519, 522, 552, 567, 627, 714, 971, 1025, 1078, 1084, 1096, 1117, 1167], "ζ = 1/2*": [83, 96, 104, 130, 141, 169, 176, 192, 204, 212, 225, 270, 288, 329, 336, 368, 400, 404, 451, 473, 514, 518, 558, 582, 611, 715, 965, 1026, 1069, 1088, 1096, 1145, 1157], "ζ = 1": [84, 105, 122, 125, 165, 178, 183, 189, 216, 243, 245, 261, 279, 294, 319, 389, 401, 420, 434, 476, 511, 513, 528, 556, 599, 729, 946, 1031, 1053, 1085, 1106, 1117, 1185]}, "(0, ζ, 0)": {"ζ = 0": [0, 0, 0, 101, 132, 133, 159, 180, 208, 211, 252, 288, 289, 355, 375, 379, 387, 410, 422, 502, 516, 522, 522, 568, 589, 715, 937, 1034, 1068, 1084, 1096, 1118, 1190], "ζ = 1/2*": [44, 82, 107, 115, 135, 158, 179, 181, 203, 242, 245, 267, 268, 334, 356, 386, 390, 414, 427, 490, 512, 518, 526, 562, 595, 722, 940, 1033, 1063, 1090, 1094, 1118, 1188], "ζ = 1": [84, 105, 122, 125, 165, 178, 183, 189, 216, 243, 245, 261, 279, 294, 319, 389, 401, 420, 434, 476, 511, 513, 528, 556, 599, 729, 946, 1031, 1053, 1085, 1106, 1117, 1185]}, "(0, 0, ζ)": {"ζ = 0": [0, 0, 0, 118, 127, 133, 161, 171, 208, 209, 261, 282, 329, 349, 367, 375, 387, 407, 422, 501, 520, 522, 529, 567, 568, 714, 940, 1025, 1078, 1094, 1096, 1107, 1206], "ζ = 1/4*": [74, 84, 114, 121, 126, 144, 163, 193, 203, 235, 247, 267, 318, 321, 353, 377, 384, 408, 420, 489, 520, 521, 542, 566, 575, 715, 945, 1024, 1072, 1093, 1096, 1106, 1211], "ζ = 1/2": [91, 110, 122, 145, 156, 165, 180, 223, 225, 231, 245, 270, 275, 280, 331, 376, 383, 413, 424, 473, 522, 522, 550, 569, 578, 717, 951, 1023, 1067, 1089, 1096, 1105, 1216]}}, "density_of_states": {"bin_width_cm-1": 100, "percent_of_modes": [6, 18, 16, 12, 9, 15, 1, 3, 0, 3, 10, 8, 0]}, "mean_frequency_cm-1": 486, "mean_frequency_by_element_cm-1": {"Mn": 172, "V": 248, "P": 645, "O": 519}, "debye_temperature_of_the_mean_frequency_K": 932, "widest_gap_cm-1": 205, "branch_groups": [{"branches": 20, "range_cm-1": [0, 502], "kinetic_energy_percent": {"O": 60, "Mn": 15, "V": 15, "P": 10}}, {"branches": 5, "range_cm-1": [509, 633], "kinetic_energy_percent": {"O": 72, "P": 26}}, {"branches": 1, "range_cm-1": [704, 729], "kinetic_energy_percent": {"P": 58, "O": 41}}, {"branches": 1, "range_cm-1": [934, 990], "kinetic_energy_percent": {"O": 86, "P": 14}}, {"branches": 1, "range_cm-1": [1021, 1034], "kinetic_energy_percent": {"O": 78, "P": 22}}, {"branches": 5, "range_cm-1": [1053, 1216], "kinetic_energy_percent": {"O": 66, "P": 34}}], "zero_point_energy_meV_per_atom": 90.4, "vibrational_free_energy_meV_per_atom": {"50 K": 90, "100 K": 89, "200 K": 81, "298 K": 67, "600 K": -7, "1000 K": -157}, "vibrational_entropy_J_per_K_mol_atoms": {"50 K": 1.0, "100 K": 4.1, "200 K": 10.7, "298 K": 16.6, "600 K": 30.0, "1000 K": 41.6}, "isochoric_heat_capacity_J_per_K_mol_atoms": {"50 K": 2.4, "100 K": 6.7, "200 K": 12.8, "298 K": 16.4, "600 K": 21.6, "1000 K": 23.5}, "isochoric_specific_heat_at_298_K_J_per_g_K": 0.646, "mean_on_site_force_constant_N_per_m": {"Mn": 123, "V": 216, "P": 1005, "O": 363}, "rms_displacement_along_one_axis_at_298_K_Å": {"Mn": 0.094, "V": 0.074, "P": 0.07, "O": 0.101}, "rms_displacement_along_one_axis_at_0_K_Å": {"Mn": 0.047, "V": 0.041, "P": 0.039, "O": 0.059}, "rms_displacement_by_axis_at_298_K_Å": {"Mn": {"a": 0.103, "b": 0.078, "c": 0.106}, "V": {"a": 0.079, "b": 0.069, "c": 0.075}, "P": {"a": 0.067, "b": 0.075, "c": 0.068}, "O": {"a": 0.101, "b": 0.104, "c": 0.1}}}, "ground_state": {"method": "r²SCAN+U", "program": "dft", "energy_above_hull_meV_per_atom": 8, "magnetic_order": "ferrimagnetic", "kind_of_order_is_decided_in_this_method": false}, "notes_on_the_results": {"notes": ["The zone's boundary is listed only where a wave doubles the cell. The softest mode there has 75% of its kinetic energy on O, 12% on V and 11% on P. O moves furthest.", "The remaining notes are on the crystal's structure and ground state.", "The magnetic order is undecided, since the lowest states are too close to rank with confidence.", "The gap depends on the order: in r²SCAN+U and on the same k-points, another state, with opposed spins and no net moment, has a gap that is 0.16 eV wider."]}, "run_times": {"this_property": ["r²SCAN+U single point (11 atoms, 128 k-points, spin-polarised): 27 s on 4 vCPUs (AMD EPYC).", "r²SCAN+U single point, 154 runs (spin-polarised): from 9 s (11 atoms, 128 k-points) to 31 s (22 atoms, 64 k-points) on 16 vCPUs (AMD EPYC), summing to 49 min.", "PBEsol+U single point, 2 runs (11 atoms, spin-polarised): 11 s (80 k-points) and 26 s (324 k-points) on 4 vCPUs (AMD EPYC).", "PBEsol+U relaxation (11 atoms, 80 k-points, spin-polarised, 6 steps): 24 s on 4 vCPUs (AMD EPYC).", "PBEsol+U single point with band energies (11 atoms, 324 k-points, bands at 147 k-points, spin-polarised): 19 s on 16 vCPUs (AMD EPYC).", "PBEsol+U single point with band energies (11 atoms, 324 k-points, bands at 16 k-points, spin-polarised): 29 s on 4 vCPUs (AMD EPYC).", "PBEsol+U DFPT permittivity and Born charges with their ground state (11 atoms, 120 k-points, further k-points of its own for the field's response, spin-polarised): 24 s on 16 vCPUs (AMD EPYC).", "phonopy, phonon spectrum and thermal properties from given force constants (11 atoms): 4 s on 4 vCPUs (AMD EPYC).", "phonopy, phonon density of states from given force constants (11 atoms): 2 s on 4 vCPUs (AMD EPYC).", "phonopy, phonon dispersion from given force constants (11 atoms): 1 s on 4 vCPUs (AMD EPYC).", "Together these used 13 vCPU-hours."]}}